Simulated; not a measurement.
{"formula": "BaSrAgBi", "space_group": "F-43m", "property": "Raman spectrum", "method": {"name": "harmonic modes at Γ, from force constants by displacements in r²SCAN+rVV10, and Born charges and Raman tensors by perturbation theory in r²SCAN, with Placzek's formula for a powder's areas at 532 nm and 300 K, off resonance", "program": "The DFT code, with our own scripts for the modes, their symmetries and their areas", "known_error": "In our tests on 40 insulators, half of 110 measured Raman lines were met within 1.4%, and nine in ten within 7%."}, "notes": ["Strongest means of largest area. Widths aren't calculated, and a narrow line may stand taller.", "Only a few kinds of bond are examined in naming a mode's motion, so it may also stretch others.", "The vibrations are calculated without spin–orbit coupling, which can shift them with such heavy atoms.", "Stability away from Γ wasn't calculated."], "caution": "Some of these results are doubtful; see the notes after them.", "values": {"lines_allowed_by_symmetry": 3, "strongest_line_cm-1": null, "strongest_line_percent_of_area": null, "strongest_line_efficiency_1e-9_per_cm_per_sr": null, "total_efficiency_1e-9_per_cm_per_sr": null, "lines": [{"frequency_cm-1": 55, "symmetry": "T2", "area_percent_of_strongest": null, "kinetic_energy_and_motion": "Ag 77%, Bi 21%"}, {"frequency_cm-1": 90, "symmetry": "T2", "area_percent_of_strongest": null, "kinetic_energy_and_motion": "Bi 41%, Ba 38%, Sr 18%; stretches Ba–Bi and Sr–Bi"}, {"frequency_cm-1": 101, "symmetry": "T2", "area_percent_of_strongest": null, "kinetic_energy_and_motion": "Sr 65%, Ba 35%; stretches Sr–Bi"}], "optical_modes_by_where_symmetry_allows_them": {"Raman and infrared": "3T2"}, "mean_electronic_permittivity": 29.92}, "structure": {"cell": {"a": 8.171}, "sites": [["Ba", "4a", 0, 0, 0], ["Sr", "4b", 0.5, 0.5, 0.5], ["Ag", "4c", 0.25, 0.25, 0.25], ["Bi", "4d", 0.75, 0.75, 0.75]], "relaxed_in": "r²SCAN+rVV10", "starting_structure": "a calculated one from the Alexandria database"}, "ground_state": {"method": "r²SCAN+rVV10", "program": "dft", "energy_above_hull_meV_per_atom": 77, "magnetic_order": "none"}, "notes_on_the_results": {"notes": ["In r²SCAN+rVV10 the crystal has almost no gap, so any laser would be in resonance. So the lines' areas are unsettled, and nothing that rests on them counts as a value.", "By the unsettled areas, the line of largest area, at 101 cm⁻¹ and of symmetry T2, has an efficiency of 26547 × 10⁻⁹ per cm and steradian, and 56% of the area of all the transverse lines. Together, they have 47761 × 10⁻⁹ per cm and steradian.", "The line at 90 cm⁻¹ is 80% as strong as the strongest, so the calculation's error could make them change places.", "With a least direct gap of only 0.72 eV in r²SCAN+rVV10, the Raman strengths are rough, and in our test a gap of 1.2 eV gave ZnO the wrong strongest line. They grow fast as a gap narrows, so any error in the gap shows in them, and a laser of 2.33 eV that is near the real gap, or above it, gives other strengths, by resonance.", "Polar modes are given at their transverse frequencies, with only the Raman area that is scattered within about 15 cm⁻¹ of those. Their longitudinal and oblique waves scatter at other frequencies, up to 109 cm⁻¹, and are left out of the lines, the total and the shares.", "The remaining notes are on the crystal's structure and ground state.", "In r²SCAN+rVV10, a gap as narrow as this crystal's is often half the real one, or less."]}, "run_times": {"this_property": ["r²SCAN+rVV10 finite-difference Γ-point phonons with their ground state (4 atoms, 7×7×7 k-mesh): 21 s on 16 vCPUs (Intel Xeon).", "r²SCAN DFPT permittivity and Born charges with their ground state (4 atoms, 7×7×7 k-mesh, 11×11×11 k-mesh for the density and further k-points of its own for the field's response): 2.7 min on 4 vCPUs (AMD EPYC).", "r²SCAN DFPT Raman tensors and χ⁽²⁾ with their ground state (4 atoms, 4×4×4 k-mesh, 9×9×9 k-mesh for the density and further k-points of its own for the field's response): 8.7 min on 16 vCPUs (Intel Xeon).", "Together these used 2.6 vCPU-hours."]}}